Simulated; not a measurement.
{"material": "amorphous SiO₂/largely crystalline HfO₂ with an oxide layer of Po, at 3.6×10¹⁴ cations/cm²", "family": "thinner and thicker dipole layers between amorphous silica and largely crystalline hafnia", "design": {"dopant": "Po", "codopant": null, "share": 50, "cations": 4}, "added_cations_1e14_per_cm2": {"Po": 3.63}, "method": "Learned potentials made this structure. NEP89 quenched the two films, and PET-MAD relaxed them, and then, with every mass set to 25 u, melted the middle of the stack at 5000 K, held it at 3200 K for 4.5 ps, cooled it to 1400 K in 9 ps and then to 100 K, and relaxed it. r²SCAN at 500 eV (PAW, Γ point, dipole correction) then relaxed it for up to 12 steps, towards 0.12 eV/Å. Atoms tagged 0 stayed where the potentials put them, and those tagged 2 moved as one body. The undoped stacks' and crystalline oxides' values were calculated beforehand in the DFT code, with the same PAW files. A threshold shift is the vacuum step of a blank, which is the same stack with a layer of HfO₂, less this stack's. The blank's layer has as many cations as this one. What HSE06 adds to the blank is taken from a blank with eight. No cell was tested for whether bonds still join the silica to the hafnia.", "check_against_measurements": "At this dose the method failed its check. With La, Al and Y, mean shifts from the blank were 0.165 V off, where predicting no shift gives 0.166, though the three came out in the measured order. From the stack with no layer, which wasn't the check's zero, they were 0.05 V off. The measured values were interpolated or scaled from other doses, and the other elements and quantities are unchecked at this one. No measured shift was compared for Po.", "limits": "There is no silicon channel, gate metal or fixed charge, and the layer was put at the interface by hand. The potentials have no explicit long-range electrostatics. PET-MAD's energies favour large dipoles more than r²SCAN's do, so it probably exaggerates differences between layers. The slab's free faces can set its gap. The melt's height is fixed by an assumed volume for each oxide, which the added thickness mostly repeats.", "note": "This is one small glass. Its step scatters from glass to glass by 0.6 to 1.2 V, depending on the layer, so only the mean of many is a prediction. A state's shares are as the DFT code divides it among the atoms, and another division would give other shares.", "zero_of_the_shifts": "The blank only adds HfO₂ to HfO₂, which should shift nothing, yet its vacuum step lies 0.21 ± 0.05 V from that of the stack with no layer, for an unknown cause. So the zero of these shifts is unsure by about that much, and those from the blank were mostly more negative than the measured ones.", "threshold_shift_of_all_cells_V": {"mean": -0.795, "standard_error": 0.072, "cells": 125, "mean_from_the_stack_with_no_layer": -0.567}, "r2SCAN": {"vacuum_step_hafnia_less_silica_eV": -1.089, "slab_gap_eV": 3.093, "highest_filled_state_shares": {"O": 0.93, "Si": 0.0, "Hf": 0.06, "Po": 0.01}, "lowest_empty_state_shares": {"O": 0.45, "Si": 0.03, "Hf": 0.01, "Po": 0.5}, "threshold_shift_V": -1.158, "largest_force_left_eV_per_angstrom": 0.108, "dopants": {"Po": {"effective_coordination_number": 3.86, "oxygen_bond_angstrom": 2.102, "share_of_its_oxygens_on_Si": 0.53, "share_of_its_oxygens_on_Hf": 0.47}}, "Si_O_Si_bridges": 42, "oxygens_on_one_Si": 12, "O_O_bonds": 0}, "structure_from_the_learned_potentials": {"cell_angstrom": [10.5, 10.5, 28.0], "elements": "O O O O Si Si O Si Si Si Si O O Si O O O O Si O O O Si O O O Si Si O Si Si Si Si O O O O Si O O O Si O Si O O O O Si O O O O O O Si Si O Si O O O O O Si O O O O Si O O Hf O O O O O O O O O O O O O O Hf O Hf O Hf O O Hf O O O O O Hf Hf O Hf O O O O O Hf O Hf Hf Hf O Hf O Hf O Hf O O O O O O Hf Hf Hf O Hf O O O Hf Hf Hf O O O O Hf Hf O Po Po Po O Po O O O O O O O", "tags": "111001101011111101001001001001000101011101111011100000110100111010100101112111121122211222112212121121212222222112221212121211122212112121121112111111111111", "positions_angstrom": [[0.265, 5.229, 13.389], [7.815, 0.665, 17.41], [3.87, 3.581, 14.356], [1.158, 9.436, 7.22], [10.282, 9.322, 8.026], [6.784, 5.61, 12.441], [2.465, 0.532, 10.253], [3.871, 9.848, 6.534], [0.728, 4.069, 12.39], [7.702, 5.45, 6.486], [3.799, 0.215, 9.439], [4.13, 7.326, 10.674], [1.516, 4.702, 11.138], [8.703, 7.96, 12.894], [4.305, 6.026, 15.406], [5.943, 0.548, 13.321], [6.388, 6.367, 6.287], [0.801, 6.89, 9.896], [8.786, 3.986, 8.879], [4.925, 8.612, 6.364], [10.233, 4.568, 9.232], [4.45, 1.598, 8.856], [5.206, 7.167, 7.047], [0.931, 8.745, 11.865], [5.641, 7.363, 8.612], [8.546, 9.056, 5.446], [4.977, 4.652, 14.738], [4.771, 2.083, 7.342], [7.656, 3.997, 5.751], [1.086, 5.309, 9.698], [1.164, 9.407, 5.608], [3.706, 4.853, 7.942], [9.131, 0.048, 5.849], [4.719, 5.015, 9.222], [3.899, 6.18, 7.007], [8.032, 3.377, 10.153], [9.299, 10.493, 7.479], [8.371, 3.056, 11.697], [2.8, 0.771, 17.37], [5.455, 5.281, 13.304], [9.624, 7.906, 7.566], [0.074, 8.114, 10.669], [1.528, 6.52, 15.253], [7.543, 0.472, 13.256], [3.241, 9.331, 12.418], [0.422, 7.996, 5.2], [4.852, 9.867, 10.417], [6.416, 6.032, 10.921], [5.241, 6.415, 9.872], [3.931, 3.467, 7.111], [6.352, 2.299, 7.21], [4.395, 0.877, 6.299], [0.125, 0.099, 5.143], [2.744, 9.601, 5.35], [9.193, 7.632, 11.368], [2.661, 2.559, 14.307], [9.46, 7.758, 5.93], [9.857, 7.625, 13.999], [7.792, 2.586, 6.557], [8.871, 6.288, 5.71], [7.642, 4.232, 12.534], [8.003, 1.539, 12.092], [7.599, 6.79, 13.194], [8.246, 1.367, 5.567], [4.46, 8.721, 11.494], [8.867, 2.793, 7.768], [9.968, 3.183, 11.919], [2.251, 5.004, 8.641], [7.91, 5.144, 8.091], [0.028, 6.274, 14.624], [3.472, 9.816, 8.122], [10.357, 9.332, 9.618], [4.891, 0.032, 14.905], [8.599, 7.854, 16.998], [1.47, 9.491, 22.854], [0.86, 4.614, 17.791], [0.081, 0.319, 16.765], [0.383, 9.676, 18.948], [6.159, 7.417, 17.367], [6.713, 5.993, 22.857], [3.158, 1.064, 13.993], [9.14, 2.742, 16.821], [1.785, 7.741, 21.038], [9.528, 9.496, 22.805], [9.524, 6.0, 22.812], [8.136, 9.476, 12.951], [3.239, 2.539, 19.222], [5.565, 0.743, 22.426], [4.315, 4.25, 20.844], [8.157, 5.996, 21.335], [0.865, 7.5, 17.745], [4.686, 7.632, 18.766], [4.315, 0.743, 20.839], [7.04, 4.245, 21.042], [9.506, 4.077, 18.575], [7.04, 0.744, 21.041], [7.648, 4.57, 17.584], [4.271, 6.003, 22.803], [9.013, 6.005, 19.175], [3.115, 6.009, 19.163], [5.569, 4.245, 22.429], [4.456, 0.838, 18.557], [7.039, 7.745, 21.044], [4.649, 4.325, 18.855], [1.788, 0.743, 21.037], [9.567, 0.745, 20.851], [9.527, 2.494, 22.806], [6.714, 9.495, 22.857], [1.785, 4.247, 21.032], [2.903, 9.492, 21.321], [4.272, 9.496, 22.794], [9.516, 0.799, 18.615], [1.936, 2.782, 17.662], [0.322, 0.743, 22.432], [9.566, 4.247, 20.852], [5.564, 7.744, 22.43], [5.664, 5.906, 19.196], [0.323, 4.244, 22.433], [8.365, 9.42, 19.159], [0.32, 7.742, 22.436], [0.389, 2.332, 18.83], [1.469, 5.99, 22.856], [3.133, 9.532, 19.226], [1.47, 2.497, 22.849], [8.331, 2.493, 19.234], [5.72, 2.601, 18.54], [7.059, 2.516, 16.982], [2.905, 5.995, 21.324], [8.155, 9.495, 21.333], [4.272, 2.496, 22.793], [2.24, 6.051, 17.213], [6.714, 2.494, 22.853], [5.235, 8.151, 12.833], [3.46, 9.035, 15.111], [8.157, 2.494, 21.332], [9.698, 7.854, 18.771], [2.904, 2.496, 21.319], [5.325, 1.163, 16.512], [1.74, 2.667, 15.634], [9.567, 7.742, 20.851], [3.396, 4.269, 17.237], [1.882, 9.403, 17.674], [7.077, 9.289, 17.247], [4.314, 7.743, 20.841], [7.542, 6.138, 16.253], [1.656, 0.15, 12.248], [10.116, 1.483, 15.136], [9.558, 5.604, 15.732], [3.484, 7.423, 13.978], [6.141, 3.967, 15.617], [5.553, 9.603, 18.558], [6.34, 9.321, 15.449], [1.697, 2.967, 13.062], [0.36, 10.458, 13.955], [3.291, 7.823, 17.32], [8.09, 1.055, 14.7]]}, "structure_after_r2SCAN": {"cell_angstrom": [10.5, 10.5, 28.0], "elements": "O O O O Si Si O Si Si Si Si O O Si O O O O Si O O O Si O O O Si Si O Si Si Si Si O O O O Si O O O Si O Si O O O O Si O O O O O O Si Si O Si O O O O O Si O O O O Si O O Hf O O O O O O O O O O O O O O Hf O Hf O Hf O O Hf O O O O O Hf Hf O Hf O O O O O Hf O Hf Hf Hf O Hf O Hf O Hf O O O O O O Hf Hf Hf O Hf O O O Hf Hf Hf O O O O Hf Hf O Po Po Po O Po O O O O O O O", "tags": "111001101011111101001001001001000101011101111011100000110100111010100101112111121122211222112212121121212222222112221212121211122212112121121112111111111111", "positions_angstrom": [[0.272, 5.19, 13.497], [7.871, 0.852, 17.473], [3.73, 3.928, 14.508], [1.158, 9.436, 7.22], [10.282, 9.322, 8.026], [6.85, 5.576, 12.405], [2.463, 0.532, 10.261], [3.871, 9.848, 6.534], [0.758, 4.092, 12.436], [7.702, 5.45, 6.486], [3.793, 0.218, 9.438], [4.172, 7.304, 10.704], [1.501, 4.756, 11.171], [8.759, 7.917, 12.884], [4.741, 6.233, 15.381], [6.043, 0.541, 13.332], [6.388, 6.367, 6.287], [0.88, 6.939, 9.912], [8.786, 3.986, 8.879], [4.925, 8.612, 6.364], [10.223, 4.614, 9.245], [4.45, 1.598, 8.856], [5.206, 7.167, 7.047], [0.84, 8.88, 11.89], [5.641, 7.363, 8.612], [8.546, 9.056, 5.446], [5.092, 4.736, 14.729], [4.771, 2.083, 7.342], [7.656, 3.997, 5.751], [1.093, 5.339, 9.708], [1.164, 9.407, 5.608], [3.706, 4.853, 7.942], [9.131, 0.048, 5.849], [4.729, 5.014, 9.217], [3.899, 6.18, 7.007], [8.077, 3.342, 10.158], [9.299, 10.493, 7.479], [8.444, 3.024, 11.695], [2.796, 0.944, 17.478], [5.505, 5.192, 13.212], [9.624, 7.906, 7.566], [0.097, 8.142, 10.672], [1.544, 6.537, 15.342], [7.645, 0.436, 13.257], [3.22, 9.277, 12.426], [0.422, 7.996, 5.2], [4.835, 9.871, 10.43], [6.478, 6.02, 10.889], [5.271, 6.404, 9.871], [3.931, 3.467, 7.111], [6.352, 2.299, 7.21], [4.395, 0.877, 6.299], [0.125, 0.099, 5.143], [2.744, 9.601, 5.35], [9.249, 7.559, 11.363], [2.707, 2.708, 14.392], [9.46, 7.758, 5.93], [9.922, 7.633, 13.989], [7.792, 2.586, 6.557], [8.871, 6.288, 5.71], [7.733, 4.218, 12.519], [8.1, 1.505, 12.092], [7.635, 6.763, 13.191], [8.246, 1.367, 5.567], [4.467, 8.718, 11.504], [8.867, 2.793, 7.768], [10.038, 3.162, 11.94], [2.251, 5.004, 8.641], [7.91, 5.144, 8.091], [0.05, 6.293, 14.697], [3.472, 9.816, 8.122], [10.345, 9.342, 9.616], [5.013, 0.196, 14.977], [8.576, 8.048, 17.1], [1.434, 9.672, 22.96], [0.792, 4.771, 17.885], [0.086, 0.446, 16.873], [0.359, 9.844, 19.091], [6.155, 7.616, 17.504], [6.677, 6.173, 22.962], [3.384, 1.286, 14.106], [9.131, 2.945, 16.856], [1.749, 7.921, 21.143], [9.492, 9.676, 22.91], [9.488, 6.181, 22.917], [8.212, 9.439, 12.917], [3.18, 2.731, 19.309], [5.529, 0.924, 22.531], [4.279, 4.431, 20.95], [8.121, 6.177, 21.44], [0.79, 7.702, 17.82], [4.628, 7.824, 18.859], [4.279, 0.924, 20.945], [7.005, 4.426, 21.147], [9.454, 4.259, 18.656], [7.004, 0.925, 21.146], [7.588, 4.772, 17.674], [4.235, 6.184, 22.908], [8.982, 6.185, 19.254], [3.049, 6.197, 19.268], [5.533, 4.425, 22.534], [4.428, 1.023, 18.682], [7.003, 7.926, 21.149], [4.574, 4.518, 18.957], [1.752, 0.924, 21.143], [9.531, 0.925, 20.956], [9.491, 2.675, 22.911], [6.678, 9.676, 22.962], [1.75, 4.428, 21.137], [2.867, 9.673, 21.426], [4.236, 9.676, 22.9], [9.512, 0.961, 18.745], [1.907, 2.957, 17.736], [0.286, 0.923, 22.538], [9.53, 4.428, 20.958], [5.529, 7.925, 22.535], [5.596, 6.086, 19.276], [0.287, 4.424, 22.538], [8.324, 9.605, 19.257], [0.284, 7.922, 22.541], [0.357, 2.494, 18.895], [1.433, 6.17, 22.961], [3.107, 9.681, 19.32], [1.434, 2.677, 22.954], [8.289, 2.665, 19.301], [5.658, 2.796, 18.636], [7.059, 2.704, 17.126], [2.87, 6.175, 21.429], [8.119, 9.675, 21.439], [4.236, 2.676, 22.899], [2.124, 6.234, 17.358], [6.678, 2.675, 22.958], [5.294, 8.17, 12.826], [3.644, 9.171, 15.12], [8.121, 2.675, 21.437], [9.647, 8.041, 18.884], [2.868, 2.677, 21.424], [5.4, 1.268, 16.64], [1.729, 2.74, 15.693], [9.532, 7.922, 20.956], [3.331, 4.482, 17.313], [1.836, 9.591, 17.797], [7.047, 9.506, 17.369], [4.278, 7.924, 20.947], [7.513, 6.368, 16.384], [1.715, 0.18, 12.271], [10.135, 1.593, 15.243], [9.502, 5.756, 15.798], [3.687, 7.522, 14.082], [6.198, 3.957, 15.589], [5.522, 9.794, 18.677], [6.417, 9.427, 15.529], [1.757, 3.003, 13.098], [0.57, 10.667, 14.052], [3.246, 7.98, 17.369], [8.226, 0.975, 14.685]]}, "run_times": ["melt and quench of 2 cells with the learned potential PET-MAD, 64 runs (156 atoms): 1,996 to 5,693 s each on 4 vCPUs (AMD EPYC, Intel Xeon).", "r²SCAN relaxation, 128 runs (156 atoms): 351 to 2,498 s each on 16 vCPUs (AMD EPYC, Intel Xeon).", "HSE06 single point, 4 runs (156 atoms): 860 to 1,402 s each on 16 vCPUs (AMD EPYC, Intel Xeon)."]}